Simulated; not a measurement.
{"formula": "BaNd2CuO5", "space_group": "P4/mbm", "property": "relaxed structure and ground state", "method": {"name": "PBEsol", "program": "our DFT code", "in_general": "The crystal is relaxed with density functional theory in our DFT code, a plane-wave PAW code, using PBEsol, a GGA functional, with spin. DFT starts from a learned potential's guess (PET-MAD or PET-OMat) where that lies near the starting structure, and from the starting structure too where the guess goes far. A few collinear magnetic orders are tried wherever a moment survives, and the relaxation keeps the starting symmetry unless such an order lowers it. All this is at 0 K, for perfectly ordered crystals, without zero-point energy, spin–orbit coupling, a Hubbard U or long-range dispersion forces.", "caveats": ["Holding 4f in the core can leave false steps in formation energy against La and Lu, which keep it in the valence. We haven't measured them in PBEsol. A frozen 4f shell overstates the lanthanides' contraction. In our r²SCAN tests against measured cells, insulators' volumes were typically 2% too large with Pr or Nd and 1 to 2% too small with Dy to Tm, against 0.5% too large with Y, La or Lu.", "Our PAW files hold the 4f electrons of Nd in the core, as those of a trivalent ion, so its 4f moments and levels are left out unless a method treats that shell by name."]}, "notes": ["Nd is calculated as trivalent, with its 4f electrons held in the core, so their moment and levels are left out. Its PAW file is pslibrary's, regenerated by Quantum ESPRESSO 7.5's atomic code with an added f projector that was set by agreement with VASP.", "Holding 4f in the core can leave false steps in formation energy against La and Lu, which keep it in the valence. We haven't measured them in PBEsol. A frozen 4f shell overstates the lanthanides' contraction. In our r²SCAN tests against measured cells, insulators' volumes were typically 2% too large with Pr or Nd and 1 to 2% too small with Dy to Tm, against 0.5% too large with Y, La or Lu."], "values": {"volume_Å3_per_atom": 14.3, "density_g_per_cm3": 7.35, "formation_energy_eV_per_atom": -2.649, "band_gap_eV": 0.86, "least_direct_gap_eV": 0.89, "magnetic_order_without_4f_moments": "antiferromagnetic", "net_spin_moment_without_4f_moments_μB_per_formula_unit": 0.0, "largest_atomic_spin_moment_without_4f_moments_μB": 0.54}, "structure": {"cell": {"a": 6.67, "c": 5.785}, "sites": [["Ba", "2a", 0, 0, 0], ["Nd", "4h", 0.1718, 0.6718, 0.5], ["Cu", "2d", 0, 0.5, 0], ["O", "2b", 0, 0, 0.5], ["O", "8k", 0.3607, 0.8607, 0.2416]], "relaxed_in": "PBEsol", "starting_structure": "a measured one from the Crystallography Open Database", "before_relaxation": {"space_group": "P4/mbm", "cell": {"a": 6.703, "c": 5.819}, "sites": [["Ba", "2a", 0, 0, 0], ["Nd", "4h", 0.1739, 0.6739, 0.5], ["Cu", "2d", 0, 0.5, 0], ["O", "2b", 0, 0, 0.5], ["O", "8k", 0.362, 0.862, 0.237]]}}, "measured": ["Measured at an unlisted temperature: a = 6.703 Å and c = 5.819 Å (Monatshefte für Chemie 117, 465, 1986; COD 2002119). The relaxed volume is 1.6% smaller. In the measured cell, the relaxed fractional coordinates put every atom within 0.03 Å of its measured place."], "notes_on_the_results": {"notes": ["Relaxed BaNd₂CuO₅: space group P4/mbm, 18 atoms in the primitive cell, 14.30 Å³ per atom, 7.35 g/cm³", "Neighbours: Ba has 10 O (2 at 2.89 and 8 at 2.93 Å). Nd has 8 O (2 at 2.33, 2 at 2.47 and 4 at 2.57 Å). Cu has 4 O at 1.92 Å [CuO₄ square, angles 86 to 94°]. O1 has 4 Nd at 2.47 Å and 2 Ba at 2.89 Å. O2 has 1 Cu at 1.92 Å, 3 Nd (1 at 2.33 and 2 at 2.57 Å) and 2 Ba at 2.93 Å. The shortest Nd–Nd distance is 3.24 Å, Nd–Cu 3.32 Å, Ba–Cu 3.34 Å and Ba–Nd 3.80 Å.", "Formation energy: −2.649 eV per atom, from bcc Ba (space group Im-3m), double hcp Nd (space group P6_3/mmc), fcc Cu (space group Fm-3m) and O₂ molecules.", "Magnetism: undecided, since the lowest states are too close to rank with confidence. One has a net moment of 1.0 μB per formula unit, and the results here are for another, which is antiferromagnetic, with no net moment. Spins are opposed in all of the Cu–Cu pairs at 4.72 Å and in all at 5.79 Å. The moments within atomic spheres, whose radii are about 0.4 of each atom's shortest bond and so grow with it, are Cu ±0.54, O2 ±0.10 μB. Nd's 4f moment is left out, since its 4f electrons are held in the core.", "This is the lowest state found from nine collinear starts. On the structure relaxed from parallel spins, rougher runs with fewer k-points give the states these energies in meV per Cu, by the share of Cu–Cu pairs that are opposed: this order (all at 4.72 Å, all at 5.79 Å and none at 6.67 Å), −0.7; parallel, 0; half at 4.72 Å, all at 5.79 Å and all at 6.67 Å, +0.2; half at 4.72 Å, all at 5.79 Å and half at 6.67 Å, +0.4. With the full k-points, and relaxed only where that promised a gain, this state lies 0.7 meV per Cu below parallel spins. This order promised next to none, so its structure is the one to which the parallel start relaxed. The gap depends on the order: in PBEsol and on the same k-points, the other state, with a net moment of 1.0 μB per formula unit, has a gap that is 0.13 eV narrower. The list leaves out further states, from +0.7 up.", "Band gap (PBEsol): 0.86 eV, indirect. The least direct gap is 0.89 eV. That is in the zone of the magnetic cell, which is twice as large as the crystal's primitive cell and folds its bands."]}, "run_times": {"this_calculation": ["The learned potential PET-OMat, first guess at the structure, which DFT may not use (18 atoms): 7 s on 4 vCPUs (AMD EPYC).", "Our DFT code, PBEsol single point, 15 runs: from 3 s (18 atoms, 48 k-points, light settings) to 1.9 min (36 atoms, 32 k-points, spin-polarised, light settings) on 4 vCPUs, summing to 6.1 min.", "Our DFT code, PBEsol single point (36 atoms, 72 k-points, spin-polarised): 12 s on 16 vCPUs (AMD EPYC).", "Our DFT code, PBEsol relaxation (18 atoms, 72 k-points, spin-polarised, 6 steps): 26 s on 16 vCPUs (AMD EPYC).", "Our DFT code, PBEsol single point with band energies, 3 runs (36 atoms, 72 k-points, spin-polarised): from 25 s (bands at 7 k-points) to 35 s (bands at 47 k-points) on 16 vCPUs, summing to 88 s.", "Together these used 58 vCPU-minutes."]}}